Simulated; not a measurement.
{"formula": "Rb2CuCl4", "space_group": "Cmce", "property": "band gap", "method": {"name": "HSE06, without phonons or spin–orbit coupling", "program": "dft", "known_error": "In our tests on 44 magnetic insulators of 3d metals, HSE06 missed the measured gap, mostly an edge of absorption, by 0.7 eV on average, and was usually too wide."}, "notes": ["The least direct gap is taken within one spin.", "HSE06's band edges were sought on its k-mesh, at points where the ground state's bands lie at or near their edges, and where its own levels pointed to a narrower gap. So a place that symmetry doesn't fix is usually taken from those bands, and is only rough.", "Coordinates of k are in the reciprocal axes of the conventional cell.", "The remaining notes are on the crystal's structure and ground state.", "r²SCAN+rVV10 can choose the wrong magnetic order, or give one to a crystal that really has none."], "caution": "The crystal's structure or ground state is in some doubt; see the notes after the results.", "structure": {"cell": {"a": 15.575, "b": 7.033, "c": 7.034}, "sites": [["Rb", "8d", 0.3603, 0, 0], ["Cu", "4a", 0, 0, 0], ["Cl", "8d", 0.1518, 0, 0], ["Cl", "8f", 0, 0.2285, 0.2285]], "relaxed_in": "r²SCAN+rVV10", "starting_structure": "a measured one from the Crystallography Open Database"}, "values": {"band_gap_eV": 2.46, "gap_type": "between opposite spins", "valence_top_at": "zone-boundary point k = (1, 0, 0)", "conduction_bottom_at": "near k = (0, 0.53, 0)", "least_direct_gap_eV": 3.05, "least_direct_gap_at": "near k = (1, 0.39, 0)", "sizes_of_the_largest_moments_within_atomic_spheres_μB": {"Cu": 0.66}}, "ground_state": {"method": "r²SCAN+rVV10", "program": "dft", "energy_above_hull_meV_per_atom": 0, "band_gap_eV": 0.67, "magnetic_order": "ferromagnetic", "kind_of_order_is_decided_in_this_method": false}, "notes_on_the_results": {"notes": ["The valence top is in the majority spin, and the conduction bottom in the other.", "The remaining notes are on the crystal's structure and ground state.", "The magnetic order is undecided, since the lowest states are too close to rank with confidence."]}, "run_times": {"this_property": ["HSE06 single point with band energies (14 atoms, 3×3×3 k-mesh, bands at 9 k-points, spin-polarised): 44 s on 16 vCPUs (AMD EPYC)."]}}